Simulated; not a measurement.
{"formula": "AsS2", "space_group": "P-1", "property": "Seebeck coefficient against doping and temperature", "of": {"carriers": "electrons"}, "method": {"name": "Boltzmann equation at a constant relaxation time, on HSE06's bands with spin–orbit coupling, as our own script fitted them to its levels and r²SCAN's", "program": "The DFT code and BoltzTraP2 26.3.1", "known_error": "In our only tests with gaps over 1 eV in r²SCAN, on three oxides and TiCoSb, whose gaps reach 2.2 eV, it fell short of all 14 measured coefficients, typically by a third."}, "notes": ["BoltzTraP2 interpolated the bands from 688 k-points that symmetry leaves distinct, and misses further points near the edges by about 1 meV.", "Each mass is that of one parabolic band with as many electrons and the same conductivity or Seebeck coefficient.", "The values without an axis are for grains of all orientations side by side. In so low a symmetry the axes are the conductivity's principal ones, which are found anew at each doping and temperature.", "While one sign of carrier conducts, the coefficient depends on how the relaxation time changes with energy, and not on its length. The second set of values has scattering in proportion to the density of states, which in doped crystals missed measurements by more, nearly always falling short, and sometimes had the wrong sign.", "The highest power factor is sought among the dopings of 10¹⁷ to 10²¹ per cm³ that give the coefficient the carriers' own sign, and leave the Fermi level within 0.5 eV of the gap.", "Doping only moves the Fermi level in the static crystal's bands, which is crude at 10²¹ per cm³. Phonon drag and polarons are left out, and whether the crystal can be so doped or so heated isn't calculated.", "The remaining notes are on the crystal's structure and ground state.", "The gap in r²SCAN+rVV10 is typically 20 to 30% too narrow, by our tests."], "caution": "The crystal's structure or ground state is in some doubt; see the notes after the results.", "values": {"net_doping_per_cm3": [1e+18, 1e+19, 1e+20, 1e+21], "seebeck_coefficient_microvolt_per_K": {"300 K": [-603, -406, -218, -70], "600 K": [-696, -498, -302, -125], "900 K": [-745, -546, -349, -162]}, "seebeck_coefficient_with_scattering_by_density_of_states_microvolt_per_K": {"300 K": [-511, -317, -150, -41], "600 K": [-633, -435, -245, -87], "900 K": [-693, -495, -300, -125]}, "seebeck_coefficient_by_axis_microvolt_per_K": {"best conducting": {"300 K": [-596, -399, -214, -66], "600 K": [-690, -492, -296, -121], "900 K": [-740, -542, -345, -159]}, "second": {"300 K": [-611, -414, -224, -73], "600 K": [-701, -503, -306, -126], "900 K": [-745, -547, -349, -159]}, "third": {"300 K": [-612, -414, -222, -80], "600 K": [-706, -508, -313, -139], "900 K": [-760, -562, -365, -178]}}, "conductivity_over_relaxation_time_1e18_per_ohm_m_s": {"300 K": [0.035, 0.35, 3.4, 29], "600 K": [0.031, 0.31, 3.1, 27], "900 K": [0.028, 0.28, 2.8, 26]}, "conductivity_over_relaxation_time_by_axis_1e18_per_ohm_m_s": {"best conducting": {"300 K": [0.059, 0.59, 5.7, 47], "600 K": [0.05, 0.5, 4.9, 43], "900 K": [0.044, 0.44, 4.3, 40]}, "second": {"300 K": [0.033, 0.33, 3.2, 28], "600 K": [0.03, 0.3, 3.0, 27], "900 K": [0.028, 0.28, 2.8, 25]}, "third": {"300 K": [0.014, 0.14, 1.4, 12], "600 K": [0.013, 0.13, 1.3, 12], "900 K": [0.012, 0.12, 1.2, 12]}}, "fermi_level_above_the_conduction_band_bottom_eV": {"300 K": [-0.11, -0.05, 0.02, 0.15], "600 K": [-0.28, -0.16, -0.04, 0.13], "900 K": [-0.48, -0.3, -0.12, 0.1]}, "conductivity_mass_in_electron_masses": {"300 K": [0.8, 0.8, 0.82, 0.97], "600 K": [0.91, 0.91, 0.92, 1.0], "900 K": [1.0, 1.0, 1.0, 1.1]}, "seebeck_mass_in_electron_masses": {"300 K": [2.3, 2.3, 2.4, 2.4], "600 K": [2.4, 2.4, 2.4, 2.4], "900 K": [2.3, 2.3, 2.3, 2.3]}, "highest_power_factor_over_relaxation_time_1e10_W_per_m_K2_s": {"300 K": 19, "600 K": 44, "900 K": 67}, "doping_at_that_power_factor_per_cm3": {"300 K": 3e+20, "600 K": 7e+20, "900 K": 1e+21}, "seebeck_coefficient_at_that_power_factor_microvolt_per_K": {"300 K": -148, "600 K": -154, "900 K": -165}, "gap_of_these_bands_eV": 2.31}, "structure": {"cell": {"a": 3.878, "b": 5.65, "c": 7.351, "alpha": 68.69, "beta": 75.16, "gamma": 83.05}, "sites": [["As", "2i", 0.2328, 0.427, 0.2235], ["S", "2i", 0.2674, 0.7641, 0.9393], ["S", "2i", 0.4727, 0.3548, 0.6394]], "relaxed_in": "r²SCAN+rVV10", "starting_structure": "a calculated one from the Alexandria database"}, "ground_state": {"method": "r²SCAN+rVV10", "program": "dft", "energy_above_hull_meV_per_atom": 78, "magnetic_order": "none"}, "notes_on_the_results": {"notes": ["The bands are r²SCAN's, corrected by a fit to HSE06's own levels at 71 k-points. Near the edges the fit misses a point that is left out of it by about 7 meV, on average.", "The bands have a gap of 2.31 eV, against a gap of 1.72 eV in r²SCAN with spin–orbit coupling.", "Within 0.3 eV of their bottom, the conduction bands have minima at the zone-boundary point k = (0, 0.5, 0.5) (one valley), at a point near k = (0.14, −0.19, 0.37) (2 valleys, 0.02 eV higher), at a point near k = (0.01, 0.06, 0.38) (2 valleys, 0.03 eV higher), at a point near k = (0.27, 0.24, −0.2) (2 valleys, 0.13 eV higher) and further off at other points. Here k is in the reciprocal axes of the conventional cell. Valleys with a barrier of under 15 meV between them count as one.", "The remaining notes are on the crystal's structure and ground state.", "Another structure of this formula, one from OQMD in space group C2, whose strongest bonds, judged by their lengths, form layers, lies 62 meV per atom below the crystal.", "Another structure of this formula, one from the Materials Project in space group P2_1, lies 59 meV per atom below the crystal."]}, "run_times": {"this_property": ["r²SCAN single point, 2 runs (6 atoms): 9 s (72 k-points) and 17 s (300 k-points) on 4 vCPUs (AMD EPYC).", "r²SCAN single point with band energies (6 atoms, 72 k-points, bands at 261 k-points): 6 s on 16 vCPUs (AMD EPYC).", "r²SCAN single point with band energies, 3 runs (6 atoms, 72 k-points): from 7 s (bands at 15 k-points) to 14 s (bands at 134 k-points) on 4 vCPUs (AMD EPYC), summing to 30 s.", "r²SCAN+SOC single point with band energies, 8 runs (6 atoms, 72 k-points): from 6 s (bands at 23 k-points) to 16 s (bands at 137 k-points) on 16 vCPUs (AMD EPYC), summing to 95 s.", "Gaussian-process model of a hybrid's correction to the bands, 3 runs: 1 to 2 s each on 4 vCPUs (AMD EPYC), summing to 5 s.", "HSE06+SOC single point with band energies, 2 runs (6 atoms, 45 k-points, light settings): 42 s (bands at 20 k-points) and 45 s (bands at 28 k-points) on 16 vCPUs (AMD EPYC).", "BoltzTraP2, band interpolation and Boltzmann transport (6 atoms, 6 bands, 688 irreducible k-points): 15 s on 4 vCPUs (AMD EPYC).", "BoltzTraP2, band interpolation and search for valleys (6 atoms, 6 bands, 688 irreducible k-points): 11 s on 4 vCPUs (AMD EPYC).", "Together these used 56 vCPU-minutes."]}}